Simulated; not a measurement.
{"property": "adsorption energy", "adsorbate": "NiCp2", "adsorbate_name": "bis(cyclopentadienyl)nickel", "adsorbate_formula": "C10H10Ni", "surface": "bare Ir(111)", "series": ["Adsorption of the compounds MCp2 on bare Ir(111), changing the central atom M", "Adsorption of NiCp2 on the close-packed faces of bare metals, changing the metal"], "definition": "The energy of the slab with one adsorbate, less those of the relaxed clean slab and the free adsorbate, so that a negative one means binding. It has no zero-point, thermal or spin–orbit term.", "method": "Plane-wave PAW DFT, with a dipole correction and Gaussian smearing of 0.2 eV, extrapolated to none. r²SCAN+rVV10 relaxed the slabs at a cutoff of 570 eV with a shifted 2×2 mesh, and their energies are single points with a shifted 3×3 mesh. rev-vdW-DF2 and vdW-DF2 each relaxed the lowest structure and its references again, with no search of its own (so a looser form may be lower in it) and with the slab scaled to its own lattice, at 510 eV (570 for vdW-DF2). The free adsorbate is in a box, at Γ with 0.01 eV of smearing, relaxed from a conformer that the learned potential OrbMol chose. The DFT code's cutoffs are the middle of a smooth edge, and its single points have its search for lower electronic states. Its runs with the adsorbate are spin-polarised, with a free moment.", "slab": "The slab was cut from the bulk crystal, with 4 atomic layers. The lowest 2 are held at the bulk's places. Its cell has 64 Ir, and one adsorbate on one side, which is 0.98 per nm².", "search": "The learned potential PET-MAD with D3 and another learned potential proposed poses from 240 starts and 48 further moves. DFT took a few steps in 14 trials, and went on to relax 2. The search was for the whole molecule, and didn't look for its reactions, whose products may lie much lower. A further search with PET-MAD, from 80 more starts, let the molecule's ligands slip on its metal, and DFT's trials include its best whole poses. Starts were put in contact, so a barrier may lie between the gas and a structure here.", "known_errors": "Against 16 measured energies of NH₃ and small organic molecules on Cu, Ag, Au and Pt, r²SCAN+rVV10 failed our check. It missed them by 0.22 eV on average (31% of their mean), always binding too strongly, and changes between like cases by 0.22 eV (42%). The other methods' errors in the energies were 11% in rev-vdW-DF2, 34% in vdW-DF2 and 55% in RPBE (4 cases). None of those adsorbates had Ni. Against the RPA on its own structures, on Cu, Ru, Mo and TiN, r²SCAN+rVV10 bound molecules more strongly by 0.42 eV on average (44%, in 38 cases), and atoms and radicals by 0.45 eV (12%, in 17). rev-vdW-DF2 did so by 21% and 13%. In 70 random cases, two searches that were at least as thorough as this one differed by over 0.05 eV in five (by up to 1.2 eV, or about 50%), and in a sixth only one of them found a minimum with the molecule whole. So a lower structure is missed in a few per cent or more. In 25 cases, 1.3 to 2 times the area moved the energy by 0.02 eV on average (1%), and 0.19 at most. On ten metallic faces two more held layers moved CO's and O's energies by 0.06 eV on average (2%), and by 0.13 at most. ", "notes": ["A ligand has slipped or loosened, so that 5 of the molecule's 10 Ni–C bonds are still near a normal length."], "doubts": ["Some of these results are doubtful; see the notes after them."], "adsorption_energy_eV": {"r²SCAN+rVV10": -2.71, "rev-vdW-DF2": null, "vdW-DF2": null}, "why_null": {"rev-vdW-DF2": "It didn't keep this form in that functional. It is split into C5H5Ni (bonded to the surface's Ir) and C5H5 (bonded to the surface's Ir). Within the adsorbate 5 Ni–C bonds opened.", "vdW-DF2": "It didn't keep this form in that functional. It is split into C5H5Ni (bonded to the surface's Ir) and C5H5 (bonded to the surface's Ir). Within the adsorbate 5 Ni–C bonds opened."}, "in_r²SCAN+rVV10": {"geometry": {"about": "A bond here is a distance within 0.4 Å of the sum of two covalent radii, or 0.3 Å with H.", "binding": "Its Ni is bonded to 3 Ir of the surface; 3 of its C are each bonded to 1 Ir of the surface; 1 of its C is bonded to 2 Ir of the surface. Within the adsorbate 3 Ni–C bonds opened.", "bonds_to_the_surface": {"adsorbate Ni (which had bonds to 10 C) to surface Ir": {"ang": [2.46, 2.59, 2.68], "bond_index_ICOBI": [0.35, 0.31, 0.2]}, "adsorbate C (which had bonds to 2 C, 1 H and 1 Ni) to surface Ir": {"ang": [2.17, 2.17, 2.2, 2.31, 2.4], "bond_index_ICOBI": [0.45, 0.45, 0.48, 0.27, 0.2]}}, "height_of_its_lowest_C_over_the_outermost_Ir_ang": 1.88, "its_most_changed_bonds_free_and_adsorbed_ang": {"Ni–C": [[2.168, 4.035], [2.168, 3.782], [2.168, 3.154], [2.168, 2.7]], "C–C": [[1.421, 1.474], [1.421, 1.474], [1.421, 1.472], [1.421, 1.468]], "C–H": [[1.079, 1.122], [1.079, 1.096], [1.079, 1.087], [1.079, 1.083]]}, "largest_move_in_the_slab_but_for_H_ang": {"Ir": 0.19}, "shortest_distance_to_its_periodic_images_ang": 3.09}, "parts_of_the_energy_eV": {"straining_the_slab": 0.41, "straining_the_adsorbate": 4.41, "between_its_periodic_images_without_the_slab": -0.02, "joining_the_two_in_those_shapes": -7.51}, "rVV10's_term_within_the_whole_eV": -1.18, "bader_charges_e": {"net_on_the_adsorbate's_atoms": 0.12, "at_its_closest_bonds_before_and_after": {"adsorbate Ni (which had bonds to 10 C)": [0.83, 0.56], "adsorbate C (which had bonds to 2 C, 1 H and 1 Ni)": [-0.12, -0.09], "surface Ir": [-0.07, -0.12]}}, "dipole_of_the_free_adsorbate_debye": 0.0, "work_function_clean_and_covered_eV": [5.63, 3.76], "d_band_centre_of_the_clean_site_from_the_fermi_level_eV": {"Ir": -2.32}, "moments_muB": {"free_adsorbate": 2.0, "clean_slab": 0.0, "slab_with_the_adsorbate": 0.97, "of_which_on_the_adsorbate_by_hirshfeld": 0.83, "largest_on_an_atom_of_the_slab": {"Ir": 0.06}}, "other_relaxed_structures": [{"binding": "2 of its C are each bonded to 1 Ir of the surface.", "closest_bonds": ["adsorbate C (which had bonds to 2 C, 1 H and 1 Ni) to surface Ir, 2.17 Å", "adsorbate C (which had bonds to 2 C, 1 H and 1 Ni) to surface Ir, 2.17 Å"], "moment_muB": 0.16, "energy_from_the_same_zero_eV": -1.85}], "structure": {"about": "In Å, from the slab's nearest atom, with z along the outward normal.", "cell_ang": [[10.844, 0.0, 0.0], [-5.422, 9.391, 0.0], [0.0, 0.0, 28.0]], "adsorbate": ["Ni -5.16 -1.57 2.05", "C -3.30 -0.87 2.95", "C -2.65 -2.10 2.88", "C -1.40 -1.97 2.15", "C -1.26 -0.54 1.86", "C -2.51 0.13 2.22", "H -3.97 -0.57 3.74", "H -2.96 -3.02 3.35", "H -0.55 -2.55 2.50", "H -0.29 -0.01 2.03", "H -2.53 1.17 2.52", "C -7.31 -1.21 2.88", "C -6.34 -1.16 3.86", "C -5.71 -2.46 3.94", "C -6.29 -3.28 2.98", "C -7.37 -2.55 2.29", "H -7.97 -0.39 2.60", "H -6.10 -0.30 4.46", "H -4.92 -2.73 4.62", "H -6.06 -4.32 2.80", "H -8.35 -3.04 2.23"], "nearest_atoms_of_the_slab": ["Ir 0.00 0.00 0.00", "Ir -1.41 -2.42 0.03", "Ir -2.76 0.04 0.07", "Ir -6.85 -2.39 0.15", "Ir -4.12 -2.41 -0.02", "Ir -5.46 -0.01 0.00", "Ir -9.54 -2.40 -0.07", "Ir -8.18 0.00 -0.05", "Ir -8.19 -4.74 -0.06", "Ir -5.45 -4.74 -0.05", "Ir -1.39 2.37 -0.06", "Ir -4.12 2.35 -0.04", "Ir -0.04 -4.74 -0.05", "Ir 1.32 2.34 -0.04", "Ir -2.75 -4.74 -0.05"]}}, "orbital_levels_from_the_vacuum_eV": {"about": "An empty level within 1.2 eV of the vacuum is left out.", "r²SCAN+rVV10": {"free_adsorbate": {"highest_filled": -4.05, "lowest_empty": -2.15}}}, "notes_on_the_results": {"doubts": ["It counts as whole, but has 4 Ni–C bonds stretched by over 18%, and so has gone part of the way to a reaction."]}, "runs_below": "They are those on the slab with its adsorbate, and any that ran out of memory. The references' had like inputs, and are left out with their warnings. The first steps were stopped after six on purpose, which the DFT code can call a failure.", "run_times": ["relaxations with a learned potential, and not DFT (85 atoms): 34 s on one shared H100.", "search for poses with the learned potential PET-MAD-S 1.6.0 and D3, 2 runs (85 atoms): 1,346 to 1,412 s each on 16 vCPUs (AMD EPYC).", "r²SCAN+rVV10 first steps from several poses in the DFT code, 4 runs (85 atoms): 1,629 to 2,064 s each on 8 vCPUs (AMD EPYC, Intel Xeon).", "r²SCAN+rVV10 relaxation, 2 runs (85 atoms): 1,423 to 2,647 s each on 8 vCPUs (AMD EPYC, Intel Xeon).", "run in the DFT code that needed more memory, 2 runs: 197 to 3,042 s each on 8 vCPUs (AMD EPYC, Intel Xeon).", "r²SCAN+rVV10 relaxation (85 atoms): 939 s on 16 vCPUs (Intel Xeon).", "r²SCAN+rVV10 single point, 2 runs (85 atoms): 1,362 to 1,587 s each on 16 vCPUs (AMD EPYC, Intel Xeon).", "rev-vdW-DF2 relaxation (85 atoms): 1,115 s on 8 vCPUs (AMD EPYC).", "rev-vdW-DF2 single point (85 atoms): 210 s on 8 vCPUs (Intel Xeon).", "vdW-DF2 relaxation (85 atoms): 1,076 s on 16 vCPUs (AMD EPYC).", "vdW-DF2 single point (85 atoms): 272 s on 8 vCPUs (Intel Xeon)."]}